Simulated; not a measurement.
{"formula": "Cs2CdGe3S8", "space_group": "P2_12_12_1", "property": "relaxed structure and ground state", "method": {"name": "LAK", "program": "VASP 6.6.1", "in_general": "The crystal is relaxed with density functional theory in VASP, a plane-wave PAW code, using LAK, a meta-GGA functional, with spin. DFT starts from a learned potential's guess (PET-MAD or PET-OMat) where that lies near the starting structure, and from the starting structure too where the guess goes far. A few collinear magnetic orders are tried wherever a moment survives, and the relaxation keeps the starting symmetry unless such an order lowers it. All this is at 0 K, for perfectly ordered crystals, without zero-point energy, spin–orbit coupling, a Hubbard U or long-range dispersion forces. VASP gives the energies, forces and stresses, and our own optimiser moves the atoms and the cell, with the stress corrected for the finite cutoff."}, "structure": {"cell": {"a": 7.562, "b": 12.781, "c": 17.377}, "sites": [["Cs", "4a", 0.2301, 0.1973, 0.3499], ["Cs", "4a", 0.2499, 0.1331, 0.9446], ["Cd", "4a", 0.0325, 0.9973, 0.6518], ["Ge", "4a", 0.0322, 0.5316, 0.3457], ["Ge", "4a", 0.228, 0.5505, 0.6771], ["Ge", "4a", 0.24, 0.5518, 0.0186], ["S", "4a", 0.0036, 0.1189, 0.7691], ["S", "4a", 0.0144, 0.4234, 0.2397], ["S", "4a", 0.0079, 0.1105, 0.5283], ["S", "4a", 0.0159, 0.4165, 0.4479], ["S", "4a", 0.2062, 0.1289, 0.1513], ["S", "4a", 0.2079, 0.381, 0.6367], ["S", "4a", 0.2348, 0.3816, 0.0571], ["S", "4a", 0.2326, 0.3709, 0.8441]], "relaxed_in": "LAK", "starting_structure": "a measured one from the Crystallography Open Database", "before_relaxation": {"space_group": "P2_12_12_1", "cell": {"a": 7.419, "b": 12.51, "c": 17.084}, "sites": [["Cs", "4a", 0.231, 0.1928, 0.3487], ["Cs", "4a", 0.2479, 0.1322, 0.9452], ["Cd", "4a", 0.0298, 0.9992, 0.6518], ["Ge", "4a", 0.029, 0.5297, 0.3461], ["Ge", "4a", 0.2315, 0.5481, 0.6774], ["Ge", "4a", 0.239, 0.5552, 0.0172], ["S", "4a", 0.0041, 0.1182, 0.7701], ["S", "4a", 0.009, 0.4218, 0.2393], ["S", "4a", 0.0097, 0.1158, 0.5307], ["S", "4a", 0.0124, 0.4124, 0.448], ["S", "4a", 0.2104, 0.1294, 0.15], ["S", "4a", 0.2138, 0.3768, 0.6371], ["S", "4a", 0.2323, 0.3833, 0.056], ["S", "4a", 0.2336, 0.3716, 0.8437]]}}, "values": {"volume_Å3_per_atom": 29.99, "density_g_per_cm3": 3.37, "formation_energy_eV_per_atom": -0.865, "band_gap_eV": 2.93, "least_direct_gap_eV": 2.93, "magnetic_order": "none"}, "measured": ["Measured at an unlisted temperature: a = 7.419 Å, b = 12.510 Å and c = 17.084 Å (Morris et al., Chemistry of Materials, 2013; COD 4001809). The relaxed volume is 5.9% larger. In the measured cell, the relaxed fractional coordinates put every atom within 0.08 Å of its measured place."], "notes_on_the_results": {"notes": ["Relaxed Cs₂CdGe₃S₈: space group P2_12_12_1, 56 atoms in the primitive cell, 29.99 Å³ per atom, 3.37 g/cm³", "Neighbours: Cs1 has 10 S at 3.56 to 4.37 Å and 5 Ge at 4.35 to 4.62 Å [1 more S at 4.73 Å]. Cs2 has 9 S at 3.51 to 3.90 Å. Cd has 4 S at 2.55 to 2.60 Å [CdS₄ tetrahedron, angles 102 to 117°]. Ge1, Ge2 and Ge3 have 4 S at 2.17 to 2.31 Å [GeS₄ tetrahedron, angles 95 to 117°]. S1 and S5 have 1 Ge at 2.17 to 2.19 Å, 1 Cd at 2.55 to 2.57 Å (Ge–S–Cd 100 to 106°) and 2 Cs at 3.56 to 3.75 Å. S2 and S7 have 2 Ge at 2.26 to 2.31 Å (84 to 104° apart) and 3 Cs at 3.67 to 4.25 Å. S3 has 1 Ge at 2.18 Å, 1 Cd at 2.60 Å (Ge–S–Cd 100°) and 3 Cs (1 at 3.70, 1 at 3.86 and 1 at 3.89 Å). S4 has 2 Ge at 2.25 and 2.31 Å (105° apart) and 3 Cs (1 at 3.66, 1 at 3.90 and 1 at 4.37 Å). S6 has 2 Ge at 2.26 and 2.28 Å (85° apart) and 2 Cs at 3.76 and 4.08 Å. S8 has 1 Ge at 2.17 Å, 1 Cd at 2.58 Å (Ge–S–Cd 106°) and 1 Cs at 3.51 Å. The shortest Ge–Ge distance is 3.06 Å and Cd–Ge 3.63 Å.", "Formation energy: −0.865 eV per atom, from bcc Cs (space group Im-3m), hcp Cd (space group P6_3/mmc), Ge (space group Fd-3m) and orthorhombic S₈ (space group Fddd).", "Magnetism: no moments survive from a start with parallel spins.", "Band gap (LAK): 2.93 eV, direct, at a point near k = (0, 0.17, 0). Here k is in the reciprocal axes of the conventional cell."]}, "run_times": {"this_calculation": ["The learned potential PET-MAD, first guess at the structure, which DFT may not use (56 atoms): 31 s on 4 vCPUs (Intel Xeon).", "VASP, LAK single point, 2 runs (56 atoms): 21 min (4 k-points, spin-polarised, light settings) and 37 min (16 k-points) on 16 vCPUs.", "The learned potential PET-OMat, finite-difference Hessian to precondition DFT's relaxation (56 atoms): 20 s on 4 vCPUs (AMD EPYC).", "VASP, LAK relaxation (56 atoms, 4 k-points, 20 steps): 3.7 h on 16 vCPUs (AMD EPYC).", "VASP, LAK single point with band energies (56 atoms, 8 k-points, bands at 60 k-points): 2.5 h on 16 vCPUs (Intel Xeon).", "Together these used 115 vCPU-hours."]}}